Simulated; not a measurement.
{"formula": "MgF2", "space_group": "P4_2/mnm", "property": "a dopant's or impurity's charge states, levels and formation energy", "of": {"defect": "Sn on Mg's site"}, "series": ["Guests on Mg's site in MgF2 (P4_2/mnm)", "Sn on Mg's site in different crystals"], "results": {"r²SCAN": {"method": {"name": "r²SCAN supercell at one k-point, searched from several starting structures in PBEsol, corrected for its size, and set against HSE06's band edges, with the energies of the states that are stable or nearly so from a larger supercell of 192 atoms", "program": "VASP 6.6.1 for the supercells and the alignment of the band edges, and our DFT code for the host's permittivities, gap in HSE06 and competing phases, with our own scripts for the search, the relaxations and the size correction", "known_error": "As it's run here, against 16 measured levels of s and p elements on a site (12 in Si or Ge), this method was 0.09 eV off on average, or 7% of the gap (34% at worst), where guessing mid-gap is 31% off. That passed our mark. It gave no value for 2 more. The tests of the method as it's run here weren't blind: the calculation, and our rules for which values count, were refined after results on those cases had been seen, though nothing was fitted to them. Formation energies were checked only for 8 interstitial 3d metals in Si, and were 0.43 eV (16%) from measured ones on average, and mostly too low.", "formation_energies": "They are VASP's, all lowered by 0.04 eV, which is our DFT code's difference from it on single points at a charge of 0, each with its own elements. That is because VASP's PAW files here are lighter. At a charge of +2 the shifted energy still lies about 0.29 eV above our DFT code's."}, "values": {"host_band_gap_in_HSE06_eV": 9.47, "stable_charges": [2, 1, 0, -1], "transition_levels": [{"charges": "+2/+1", "above_valence_band_eV": 4.26, "below_conduction_band_eV": 5.21}, {"charges": "+1/0", "above_valence_band_eV": 4.49, "below_conduction_band_eV": 4.98}, {"charges": "0/-1", "above_valence_band_eV": 9.04, "below_conduction_band_eV": 0.43}], "formation_energy_with_fermi_level_at_valence_band_top_eV": {"+2": -6.99, "+1": -2.73, "0": 1.75, "-1": 10.79, "-2": 20.46}, "formation_energy_with_fermi_level_in_mid_gap_eV": 1.75, "growth_for_these_energies": {"favours_the_defect": "most", "chemical_potentials_from_elements_at_0_K_eV": {"Sn": 0.0, "Mg": -4.31}, "in_equilibrium_with": ["solid SnF₂ from the Materials Project"]}, "unpaired_electrons": {"+2": 0, "+1": 1, "0": 0, "-1": 1}, "capture_of_a_carrier": {"charge_before": 1, "captures": "electron", "zero_phonon_line_eV": 4.98, "relaxation_energy_eV": 2.08, "mean_phonon_energy_meV": 62, "huang_rhys_factor": 33.4, "classical_barrier_to_nonradiative_capture_eV": 1.01, "emission_peak_if_radiative_eV": 2.9, "emission_width_at_300_K_eV": 0.93}}, "bader_charges": {"method": "Bader's partition of r²SCAN's density in our DFT code, on VASP's structures and spins, in units of e. They are usually much smaller than formal charges.", "by_the_cell's_charge": {"+2": {"guest": 2.87, "atom_that_it_replaces": 1.8, "nearest_neighbours": [{"element": "F", "count": 6, "mean_charge": -0.79, "in_the_perfect_crystal": -0.9}]}, "+1": {"guest": 2.29, "atom_that_it_replaces": 1.8, "nearest_neighbours": [{"element": "F", "count": 6, "mean_charge": -0.83, "in_the_perfect_crystal": -0.9}]}, "0": {"guest": 1.68, "atom_that_it_replaces": 1.8, "nearest_neighbours": [{"element": "F", "count": 6, "mean_charge": -0.87, "in_the_perfect_crystal": -0.9}]}, "−1": {"guest": 1.02, "atom_that_it_replaces": 1.8, "nearest_neighbours": [{"element": "F", "count": 6, "mean_charge": -0.9, "in_the_perfect_crystal": -0.9}]}}}, "second_code": {"method": "Our DFT code repeated the stable states in r²SCAN as single points on VASP's structures and spins, with its own PAW files and its own energies of the elements. It then searched each for a lower electronic state, with the spin free and the atoms held. The structures, the band edges, any change in a larger supercell and any hydrogen-like estimate are taken from the first calculation, so those aren't checked.", "levels_above_valence_band": {"(+2/+1)": {"VASP_eV": 4.26, "dft_eV": 4.44, "difference_as_percent_of_the_gap": 1.9}, "(+1/0)": {"VASP_eV": 4.49, "dft_eV": 4.6, "difference_as_percent_of_the_gap": 1.1}, "(0/−1)": {"VASP_eV": 9.04, "dft_eV": 9.05, "difference_as_percent_of_the_gap": 0.1}}, "formation_energy_from_the_elements_in_mid_gap": {"VASP_eV": 6.1, "dft_eV": 6.06, "difference_as_percent": -0.6}, "search_by_charge": {"+2": "It found no state more than 0.05 eV lower.", "+1": "It found no state more than 0.05 eV lower.", "0": "It found no state more than 0.05 eV lower.", "−1": "It found no state more than 0.05 eV lower."}}, "g0w0": {"method": "Our DFT code ran G₀W₀ from r²SCAN, without spin–orbit coupling, on the host's own cell, with a k-mesh of 5×3×3, and on the defect's closed shells, with the supercell's 78 sites and one k-point. A closed shell's quasiparticle gives the level with the atoms held, and our own code corrects that for the cell's size, taking its charge as a point. VASP's energy of the relaxation that follows is added where an electron leaves, and subtracted where one arrives. A level that takes several electrons at once is the mean of its steps. These levels weren't converged in the cell's size or checked against measurements, and a d or f level can depend strongly on the functional from which G₀W₀ starts.", "host's_gap_eV": 12.54, "levels": {"(+2/+1)": {"r²SCAN's_level_as_percent_of_HSE06's_gap": 45, "G₀W₀'s_level_above_its_valence_band_eV": 6.0, "as_percent_of_its_gap": 48, "steps": [{"from_charge": 2, "to_charge": 1, "G₀W₀'s_level_with_the_atoms_held_eV": 8.38, "r²SCAN's_relaxation_energy_eV": 2.29, "change_in_a_larger_supercell_eV": -0.1}]}, "(+1/0)": {"r²SCAN's_level_as_percent_of_HSE06's_gap": 47, "G₀W₀'s_level_above_its_valence_band_eV": 5.98, "as_percent_of_its_gap": 48, "steps": [{"from_charge": 0, "to_charge": 1, "G₀W₀'s_level_with_the_atoms_held_eV": 3.97, "r²SCAN's_relaxation_energy_eV": 2.07, "change_in_a_larger_supercell_eV": -0.06}]}, "(0/−1)": {"r²SCAN's_level_as_percent_of_HSE06's_gap": 95, "G₀W₀'s_level_above_its_valence_band_eV": 11.13, "as_percent_of_its_gap": 89, "steps": [{"from_charge": 0, "to_charge": -1, "G₀W₀'s_level_with_the_atoms_held_eV": 12.54, "r²SCAN's_relaxation_energy_eV": 1.35, "change_in_a_larger_supercell_eV": -0.06}]}}}}, "HSE06": {"method": {"name": "HSE06 supercell at one k-point, with the atoms relaxed from where r²SCAN left them after a search in PBEsol, and also from where the other hybrid did, and corrected for its size, with r²SCAN's changes of energy in a larger supercell of 192 atoms", "program": "Our DFT code, after the semilocal runs in VASP 6.6.1, with our own scripts for the search, the relaxations and the size correction", "known_error": "As it's run here, against 18 measured levels of s and p elements on a site (13 in Si or Ge), this method was 0.08 eV off on average, or 9% of the gap (36% at worst), and mostly too high, where guessing mid-gap is 32% off. That passed our mark. The tests of the method as it's run here weren't blind: the calculation, and our rules for which values count, were refined after results on those cases had been seen, though nothing was fitted to them."}, "values": {"host_band_gap_eV": 9.47, "stable_charges": [2, 1, 0, -1], "transition_levels": [{"charges": "+2/+1", "above_valence_band_eV": 4.48, "below_conduction_band_eV": 4.98}, {"charges": "+1/0", "above_valence_band_eV": 4.5, "below_conduction_band_eV": 4.96}, {"charges": "0/-1", "above_valence_band_eV": 9.1, "below_conduction_band_eV": 0.37}]}}, "DD-RSH-CAM": {"method": {"name": "DD-RSH-CAM supercell at one k-point, with the atoms relaxed from where r²SCAN left them after a search in PBEsol, and also from where the other hybrid did, and corrected for its size, with r²SCAN's changes of energy in a larger supercell of 192 atoms", "program": "Our DFT code, after the semilocal runs in VASP 6.6.1, with our own scripts for the search, the relaxations and the size correction", "known_error": "As it's run here, against 16 measured levels of s and p elements on a site (13 in Si or Ge), this method was 0.10 eV off on average, or 10% of the gap (42% at worst), and mostly too high, where guessing mid-gap is 31% off. That passed our mark. It gave no value for 2 more. The tests of the method as it's run here weren't blind: the calculation, and our rules for which values count, were refined after results on those cases had been seen, though nothing was fitted to them."}, "values": {"host_band_gap_eV": 14.21, "stable_charges": [2, 0, -1, -2], "transition_levels": [{"charges": "+2/0", "above_valence_band_eV": 8.05, "below_conduction_band_eV": 6.16}, {"charges": "0/-1", "above_valence_band_eV": 12.18, "below_conduction_band_eV": 2.03}, {"charges": "-1/-2", "above_valence_band_eV": 12.91, "below_conduction_band_eV": 1.31}]}}}, "formation_energy_from_the_elements_in_mid_gap": {"about": "The guest comes from its element at 0 K, and any atom that it replaces returns to its own, so no compound limits their chemical potentials. The Fermi level is in the middle of HSE06's gap, and each method has its own lowest charge there. The elements have r²SCAN's structures and magnetic orders in each method, but for weak moments and moves worth under 0.05 eV, and any change that r²SCAN found in a larger supercell is added in each. Unless it's noted otherwise, the r²SCAN and rev-vdW-DF2 values are VASP's, shifted by our DFT code's difference from it on single points in r²SCAN. The HSE06 value comes from the same code and supercells as its levels, with no dispersion forces. The rev-vdW-DF2 value comes from single points in VASP on r²SCAN's structures and spins, at each charge within 0.5 eV of the lowest in r²SCAN. HSE06's and rev-vdW-DF2's formation energies haven't been checked against measurements.", "r²SCAN": {"program": "VASP, shifted towards our DFT code", "charge": 0, "energy_eV": 6.06}, "HSE06": {"program": "our DFT code", "charge": 0, "energy_eV": 6.06, "by_charge_with_fermi_level_at_valence_band_top_eV": {"+2": -2.92, "+1": 1.56, "0": 6.06, "−1": 15.16}}, "rev-vdW-DF2": {"program": "VASP, shifted towards our DFT code", "charge": 0, "energy_eV": 5.72}, "agreement": {"on_the_sign": "they agree", "spread_eV": 0.34, "spread_as_percent_of_the_mean_size": 6}}, "explaining_quantities": {"about": "These are for the first supercell, and the charges that came out stable, except those whose energy is only an estimate. Each functional relaxes from the last one's structure, and stops once it's predicted to gain under 8 meV more (16 in r²SCAN, after its first step), so distances may be a few hundredths of an Å off its own minimum, or still the last one's. One k-point can split bonds that should be equal, by as much as 6% for a soft centre in a narrow gap, and so a splitting of that size doesn't show a real distortion. A guest's move off its site may be false too. Orbitals are Kohn–Sham ones at the supercell's one k-point, which misses the band edges, and count from that functional's own valence-band top with no correction for the cell's charge, so they aren't transition levels. The nearest atoms needn't all be bonded.", "host_band_edges_on_r²SCAN's_structure_with_the_mean_potentials_aligned": {"r²SCAN": {"valence_band_top_eV": 0.0, "conduction_band_bottom_eV": 8.05}, "HSE06": {"valence_band_top_eV": -1.13, "conduction_band_bottom_eV": 8.34}}, "host_static_permittivity_in_r²SCAN_principal_values": [4.6, 5.4, 5.4], "r²SCAN": {"moments_and_shares": "within VASP's atomic spheres", "nearest_atoms_of_the_replaced_atom_Å": {"F": [1.98, 1.98, 1.99, 1.99, 1.99, 1.99]}, "by_charge": {"+2": {"no_atom_moved_in_this_functional": true, "nearest_atoms_Å": {"F": [1.97, 1.97, 1.98, 1.98, 1.99, 1.99]}, "guest_off_its_site_Å": 0.01, "largest_move_of_a_host_atom_Å": 0.16, "the_cell's_moment_μB": 0, "highest_filled_orbital": {"eV": -0.21, "percent_on_the_guest": 0}, "lowest_empty_orbital": {"eV": 5.08, "percent_on_the_guest": 50}}, "+1": {"no_atom_moved_in_this_functional": true, "nearest_atoms_Å": {"F": [2.11, 2.11, 2.14, 2.14, 2.14, 2.14]}, "guest_off_its_site_Å": 0.0, "largest_move_of_a_host_atom_Å": 0.16, "the_cell's_moment_μB": 1, "moment_on_the_guest_μB": 0.46, "highest_filled_orbital": {"eV": 3.59, "percent_on_the_guest": 50}, "lowest_empty_orbital": {"eV": 4.46, "percent_on_the_guest": 52}}, "0": {"nearest_atoms_Å": {"F": [2.26, 2.26, 2.34, 2.34, 2.34, 2.35]}, "guest_off_its_site_Å": 0.2, "largest_move_of_a_host_atom_Å": 0.48, "the_cell's_moment_μB": 0, "highest_filled_orbital": {"eV": 3.07, "percent_on_the_guest": 49}, "lowest_empty_orbital": {"eV": 8.16, "percent_on_the_guest": 66}}, "-1": {"nearest_atoms_Å": {"F": [2.28, 2.29, 2.42, 2.45, 2.51, 2.55]}, "guest_off_its_site_Å": 0.05, "largest_move_of_a_host_atom_Å": 0.63, "the_cell's_moment_μB": 1, "moment_on_the_guest_μB": 0.35, "highest_filled_orbital": {"eV": 7.12, "percent_on_the_guest": 68}, "lowest_empty_orbital": {"eV": 8.47, "percent_on_the_guest": 50}}}}, "HSE06": {"moments_and_shares": "Hirshfeld's and Voronoi's, in our DFT code", "nearest_atoms_of_the_replaced_atom_Å": {"F": [1.98, 1.98, 1.99, 1.99, 1.99, 1.99]}, "by_charge": {"+2": {"nearest_atoms_Å": {"F": [1.96, 1.96, 1.96, 1.97, 1.97, 1.97]}, "guest_off_its_site_Å": 0.01, "largest_move_of_a_host_atom_Å": 0.16, "the_cell's_moment_μB": 0, "highest_filled_orbital": {"eV": -0.21, "percent_on_the_guest": 0}, "lowest_empty_orbital": {"eV": 6.93, "percent_on_the_guest": 35}}, "+1": {"nearest_atoms_Å": {"F": [2.09, 2.09, 2.12, 2.12, 2.12, 2.12]}, "guest_off_its_site_Å": 0.0, "largest_move_of_a_host_atom_Å": 0.14, "the_cell's_moment_μB": 1, "moment_on_the_guest_μB": 0.45, "highest_filled_orbital": {"eV": 4.38, "percent_on_the_guest": 40}, "lowest_empty_orbital": {"eV": 6.15, "percent_on_the_guest": 40}}, "0": {"nearest_atoms_Å": {"F": [2.24, 2.24, 2.31, 2.31, 2.31, 2.32]}, "guest_off_its_site_Å": 0.19, "largest_move_of_a_host_atom_Å": 0.44, "the_cell's_moment_μB": 0, "highest_filled_orbital": {"eV": 3.88, "percent_on_the_guest": 44}, "lowest_empty_orbital": {"eV": 9.78, "percent_on_the_guest": 37}}, "-1": {"nearest_atoms_Å": {"F": [2.27, 2.28, 2.41, 2.44, 2.5, 2.54]}, "guest_off_its_site_Å": 0.05, "largest_move_of_a_host_atom_Å": 0.61, "the_cell's_moment_μB": 1, "moment_on_the_guest_μB": 0.56, "highest_filled_orbital": {"eV": 8.02, "percent_on_the_guest": 46}, "lowest_empty_orbital": {"eV": 9.91, "percent_on_the_guest": 27}}}}, "DD-RSH-CAM": {"moments_and_shares": "Hirshfeld's and Voronoi's, in our DFT code", "nearest_atoms_of_the_replaced_atom_Å": {"F": [1.99, 1.99, 1.99, 1.99, 1.99, 1.99]}, "by_charge": {"+2": {"nearest_atoms_Å": {"F": [1.94, 1.94, 1.94, 1.94, 1.94, 1.94]}, "guest_off_its_site_Å": 0.0, "largest_move_of_a_host_atom_Å": 0.16, "the_cell's_moment_μB": 0, "highest_filled_orbital": {"eV": -0.21, "percent_on_the_guest": 0}, "lowest_empty_orbital": {"eV": 12.44, "percent_on_the_guest": 32}}, "0": {"nearest_atoms_Å": {"F": [2.26, 2.25, 2.3, 2.3, 2.33, 2.33]}, "guest_off_its_site_Å": 0.14, "largest_move_of_a_host_atom_Å": 0.44, "the_cell's_moment_μB": 0, "highest_filled_orbital": {"eV": 5.44, "percent_on_the_guest": 50}, "lowest_empty_orbital": {"eV": 14.3, "percent_on_the_guest": 40}}, "-1": {"nearest_atoms_Å": {"F": [2.29, 2.29, 2.43, 2.47, 2.6, 2.61]}, "guest_off_its_site_Å": 0.02, "largest_move_of_a_host_atom_Å": 0.66, "the_cell's_moment_μB": 1, "moment_on_the_guest_μB": 0.6, "highest_filled_orbital": {"eV": 9.69, "percent_on_the_guest": 51}, "lowest_empty_orbital": {"eV": 14.5, "percent_on_the_guest": 36}}, "-2": {"nearest_atoms_Å": {"F": [2.31, 2.3, 2.4, 2.41], "Mg": [3.13, 3.14]}, "guest_off_its_site_Å": 0.04, "largest_move_of_a_host_atom_Å": 1.3, "the_cell's_moment_μB": 0, "highest_filled_orbital": {"eV": 9.52, "percent_on_the_guest": 52}, "lowest_empty_orbital": {"eV": 14.7, "percent_on_the_guest": 28}}}}}, "structure": {"host": {"relaxed_in": "r²SCAN", "relaxed_by": "our DFT code", "cell": {"a": 4.619, "c": 3.045}, "sites": [["Mg", "2a", 0, 0, 0], ["F", "4f", 0.303, 0.303, 0]], "starting_structure": "a measured one from the Crystallography Open Database"}, "defect_in_r²SCAN": {"supercell_vectors_Å": [[9.239, 0.0, -3.045], [0.0, 4.619, -9.134], [4.619, 9.239, 0.0]], "the_16_nearest_atoms_from_the_guest_by_charge_Å": {"+2": [["F", -1.39, -1.39, 0.01], ["F", 1.4, 1.39, 0.0], ["F", -0.9, 0.9, -1.51], ["F", 0.91, -0.9, -1.51], ["F", -0.9, 0.9, 1.53], ["F", 0.91, -0.9, 1.52], ["Mg", 0.01, 0.0, -3.19], ["Mg", 0.0, -0.01, 3.21], ["F", -1.36, 3.14, 0.01], ["F", 1.37, -3.14, 0.0], ["F", -3.17, 1.37, 0.02], ["F", 3.18, -1.37, -0.01], ["F", -1.38, -1.39, -3.0], ["F", 1.41, 1.38, -3.0], ["F", 1.39, 1.38, 3.01], ["F", -1.4, -1.38, 3.01]], "+1": [["F", 1.5, 1.48, 0.0], ["F", -1.5, -1.48, 0.0], ["F", -0.95, 0.94, 1.67], ["F", 0.95, -0.94, -1.67], ["F", 0.95, -0.94, 1.67], ["F", -0.94, 0.94, -1.67], ["Mg", 0.0, 0.0, 3.18], ["Mg", 0.01, 0.0, -3.18], ["F", -1.37, 3.14, 0.0], ["F", 1.38, -3.15, 0.0], ["F", -3.17, 1.36, 0.01], ["F", 3.18, -1.37, -0.01], ["F", 1.4, 1.4, 3.03], ["F", -1.4, -1.4, -3.03], ["F", -1.42, -1.4, 3.03], ["F", 1.42, 1.39, -3.03]], "0": [["F", -1.82, -1.34, 0.01], ["F", 1.39, 1.78, 0.0], ["F", 0.93, -0.87, -1.96], ["F", -1.09, 1.11, -1.75], ["F", 0.91, -0.87, 1.97], ["F", -1.1, 1.11, 1.75], ["Mg", -0.14, 0.17, -3.18], ["Mg", -0.15, 0.17, 3.19], ["F", 1.26, -2.99, 0.0], ["F", 3.04, -1.22, 0.01], ["Mg", 2.25, -2.2, 1.58], ["Mg", 2.26, -2.21, -1.57], ["F", -1.56, -1.25, -3.04], ["F", -1.52, 3.31, 0.01], ["F", -1.58, -1.24, 3.05], ["F", -3.33, 1.52, 0.01]], "-1": [["F", 1.39, 1.8, -0.02], ["F", -1.48, -1.75, 0.01], ["F", 0.87, -1.08, -1.99], ["F", -0.95, 1.12, 1.97], ["F", 0.79, -1.2, 2.06], ["F", -0.91, 1.21, -2.05], ["Mg", -0.06, 0.01, 3.22], ["Mg", -0.04, 0.03, -3.22], ["F", 1.37, -3.19, -0.01], ["F", 3.23, -1.43, -0.02], ["F", -1.45, 3.23, 0.0], ["Mg", 2.27, -2.29, 1.53], ["F", -3.29, 1.45, 0.01], ["Mg", 2.29, -2.3, -1.56], ["F", 1.42, 1.39, 3.07], ["Mg", -2.36, 2.33, -1.54]]}}}, "notes": {"on all the methods": ["Charges from +2 to −2 were calculated, in a supercell of 78 atoms whose images lie 9.7 Å apart. There, at one mean-value k-point, away from Γ, VASP relaxed 62 defect structures with PBEsol, and then, with r²SCAN, the best at each charge that the defect held. A relaxation stops, often at its first step in the second functional, once it is predicted to gain under 4 meV more in the first or 8 meV in the second (16 after its first step), and that gain is counted. One that runs out of steps may have up to 50 meV left. The size correction (after Kumagai and Oba) uses a static permittivity of 4.6 to 5.4 by axis. Of the structures in PBEsol, 36 began from random distortions, at charges of +2, +1, 0, −1 and −2. Where PBEsol left other forms near the best there, the lowest few were relaxed in r²SCAN too. Last, six in PBEsol began from the best structure of a nearby charge. That stage found no clearly lower state that is counted. Since the first supercell's size can decide between close structures, one more of them, at a charge of −1, was relaxed in r²SCAN in a larger one too. No clearly lower state came of that.", "Only the nearest neighbours are listed, so longer bonds may be left out.", "Every value leaves out spin–orbit coupling, which in r²SCAN hardly changes the host's gap.", "The host was relaxed with its symmetry kept. On a coarser k-mesh that both codes took, VASP's gap with the supercell's PAW files differs from our DFT code's in HSE06 by −0.035 eV (−0.4%), and in DD-RSH-CAM by −0.087 eV (−0.6%). The conduction-band bottom is set by our DFT code's gap, so depths below it from VASP's cells would change by as much against VASP's own.", "DD-RSH-CAM's share of exact exchange comes from the electronic permittivity in r²SCAN, and wasn't made self-consistent. Fitted to the screening in the random-phase approximation on r²SCAN's bands, its inverse range is 1.53 Å⁻¹.", "The search can still miss a lower structure. In 91 settled defects of a random sample, twelve further random starting structures at each charge that they held lowered the least energy at some Fermi level by over 0.1 eV in 11, in r²SCAN's first supercell. The median of those falls was 0.4 eV (17% of the gap), and the largest 1.9 eV. Counting unstable charges too, 27 of 424 states fell by over 0.1 eV. This record's values include no such further random structures.", "To scale any error here, 0.1 eV is 1.1% of this crystal's gap in HSE06. The tests and other runs of ours that the methods' notes cite mostly used earlier builds of the programs."], "on r²SCAN": ["Aligned by the mean electrostatic potential, HSE06's valence-band top lies 1.13 eV below r²SCAN's, and its conduction-band bottom 0.29 eV above r²SCAN's, whose gap is 8.05 eV with the supercell's settings. Unless it is said below, a deep level stays put while those edges move, so its depth changes by that edge's shift.", "With r²SCAN, VASP also relaxed the states that are stable or nearly so in a larger supercell, of 192 atoms whose images lie 13.1 Å apart, and corrected them likewise. That changed their energies by +0.14 eV at +2, +0.04 eV at +1, −0.02 eV at 0, −0.08 eV at −1 and +0.04 eV at −2. The results include those changes, while the structures and the relaxation that follows a capture are the first cell's. Any other charge takes the change of the nearest one that was repeated. Counting from the valence-band top, the first cell alone gave (+2/+1) at 4.35 eV; (+1/0) at 4.55 eV; (0/−1) at 9.10 eV.", "At a charge of +2, it has 6 F at 1.98 Å, where Mg had 6 F at 1.99 Å. At a charge of +1, with one unpaired electron and 51% of the atoms' spin on one Sn, it has 6 F at 2.11 to 2.14 Å, where Mg had 6 F at 1.99 Å. At a charge of 0, it has 6 F at 2.26 to 2.35 Å, where Mg had 6 F at 1.99 Å. At a charge of −1, with one unpaired electron and 69% of the atoms' spin on one Sn, it has 6 F at 2.28 to 2.55 Å, where Mg had 6 F at 1.99 Å.", "At a charge of −2 it or the atoms near it can rearrange, but the best such structure that was found misses being stable by 0.20 eV where it comes nearest: it has 4 F at 2.30 to 2.41 Å, where Mg had 6 F at 1.99 Å (of which 2 F are now 3.06 to 3.13 Å away), and 2 F atoms have moved 1.3 Å away from the defect's site.", "At a charge of +1 the defect can capture an electron from the conduction-band bottom, which frees 4.98 eV. The atoms then move, by 3.4 amu^½ Å in mass-weighted distance, and give 2.08 eV to phonons, so the emission peaks at 2.90 eV. Of that relaxation, 0.65 eV is the correction for the cell's size, mostly for the ions' polarisation beyond it. The motion and its forces are only those within the cell. By the forces that set off that motion, the phonons' mean energy is 62 meV, and so the Huang–Rhys factor is 33. That makes the band 0.85 eV wide at half its height in the cold, and 0.93 eV at 300 K. The two states' parabolas cross 1.0 eV up, which is the classical barrier to capture without light. Any error in HSE06's gap passes into these energies. Stiff modes rule the phonons' mean energy, so the Huang–Rhys factor is a lower bound. In our tests of an earlier version of this method in GaN, emission peaks were 0.15 to 0.9 eV too low, or 4 to 26% of its gap.", "F₂ is taken as no richer than at 1000 K and 1 bar, and all else is at 0 K. With the Fermi level less than 3.50 eV above the valence-band top its energy is below zero, so it would form until it had pushed the Fermi level back.", "The size correction reaches 2.1 eV in the first supercell, so the energy at a charge of +2 is less sure. The charge +1 is stable by only 0.12 eV, which is within this method's error, so it may not be stable at all. HSE06 often makes so wide a gap too narrow, by a few tenths of an eV or, in the widest, by over 2 eV, so levels may lie further from one edge or both than is given, and one just inside the true gap may be missed. The edges' error also passes into the formation energies of charged states, and of those with a shallow or localised carrier.", "The chemical potentials rest on energies at 0 K in r²SCAN, by our DFT code, of the elements, the host and any competing phases, each relaxed within its symmetry and searched for lower magnetic states in small cells. Those phases were picked from lists of known and predicted crystals by earlier calculations and learned potentials' estimates, so one may have been missed. Unmeasured cells that seem to be only the host with a little of the guest weren't counted.", "The formation energy depends only on the difference between the two chemical potentials, and other pairs may give the same."], "on HSE06": ["Our DFT code then relaxed the perfect cell and seven of the defect's structures in HSE06, on the same lattice. The perfect cell's atoms hardly moved. The valence-band top and the gap of 9.47 eV are HSE06's by our DFT code for the crystal's own cell, whose atoms were relaxed likewise, but on a k-mesh and with its symmetry kept. That hardly changed the gap.", "At each structure's end our DFT code searched for a lower electronic state, with the net spin free. The atoms were held in that search, so it can miss a state that is lower only once they have moved. For the states that count it found none more than 0.03 eV lower.", "At a charge of −1 the defect was also relaxed from the structure and spin that it has in DD-RSH-CAM, which gave no clearly lower state that it holds tightly. At a charge of −2 the defect was also relaxed from the structure and spin that it has in DD-RSH-CAM, which gave the state that counts, whose gain on relaxing is from there.", "With r²SCAN, VASP also relaxed the states that are stable or nearly so in a larger supercell, of 192 atoms whose images lie 13.1 Å apart, and corrected them likewise. That changed their energies by +0.14 eV at +2, +0.04 eV at +1, −0.02 eV at 0, −0.08 eV at −1 and +0.04 eV at −2. HSE06 wasn't run in that cell, and its energies at those charges are given the same changes. Any other charge takes the change of the nearest one that was repeated.", "Counting from the valence-band top, the study from r²SCAN's energies, in the same gap, has (+2/+1) at 4.26 eV; (+1/0) at 4.49 eV; (0/−1) at 9.04 eV.", "At a charge of +2, it has 6 F at 1.97 Å, where Mg had 6 F at 1.99 Å. At a charge of +1, with one unpaired electron and 45% of the atoms' spin on one Sn, it has 6 F at 2.09 to 2.12 Å, where Mg had 6 F at 1.99 Å. At a charge of 0, it has 6 F at 2.24 to 2.32 Å, where Mg had 6 F at 1.99 Å. At a charge of −1, with one unpaired electron and 56% of the atoms' spin on one Sn, it has 6 F at 2.27 to 2.54 Å, where Mg had 6 F at 1.99 Å.", "At a charge of −2 it can rearrange, but the best such structure that was found misses being stable by 0.14 eV where it comes nearest: it has 4 F at 2.26 to 2.39 Å, where Mg had 6 F at 1.99 Å (of which 2 F are now 3.21 to 3.24 Å away), and 2 F atoms have moved 1.3 Å away from the defect's site.", "The defect's own relaxation in HSE06 gained 0.02 eV at +2, 0.00 eV at +1, 0.02 eV at 0, 0.00 eV at −1 and 0.07 eV at −2.", "Of that relaxation, 0.65 eV is the correction for the cell's size, mostly for the ions' polarisation beyond it. The motion and its forces are only those within the cell. By the forces that set off that motion, the phonons' mean energy is 63 meV, and so the Huang–Rhys factor is 35. That makes the band 0.88 eV wide at half its height in the cold, and 0.96 eV at 300 K. The two states' parabolas cross 0.85 eV up, which is the classical barrier to capture without light. Any error in HSE06's gap passes into these energies. Stiff modes rule the phonons' mean energy, so the Huang–Rhys factor is a lower bound. This hybrid's light, as it's calculated here, wasn't checked against measurement.", "The charge +1 is stable by only 0.01 eV, which is within this method's error, so it may not be stable at all. HSE06 often makes so wide a gap too narrow, by a few tenths of an eV or, in the widest, by over 2 eV, so levels may lie further from one edge or both than is given, and one just inside the true gap may be missed."], "on DD-RSH-CAM": ["Our DFT code then relaxed the perfect cell and seven of the defect's structures in DD-RSH-CAM, on the same lattice. The perfect cell's atoms moved by up to 0.01 Å, which gained 0.03 eV, and the defect's structures were given the same moves beforehand. The valence-band top and the gap of 14.21 eV are DD-RSH-CAM's by our DFT code for the crystal's own cell, whose atoms were relaxed likewise, but on a k-mesh and with its symmetry kept. That widened the gap by 0.01 eV. DD-RSH-CAM's share of exact exchange falls from 100% at short range to 51% at long range, which is the inverse of the crystal's electronic permittivity, and is half way between at 0.3 Å.", "At each structure's end our DFT code searched for a lower electronic state, with the net spin free. The atoms were held in that search, so it can miss a state that is lower only once they have moved. For the states that count it found none more than 0.03 eV lower.", "At a charge of −2 the defect was also relaxed from the structure and spin that it has in HSE06, which gave no clearly lower state that it holds tightly. At a charge of −1 the defect was also relaxed from the structure and spin that it has in HSE06, which gave no clearly lower state that it holds tightly.", "With r²SCAN, VASP also relaxed the states that are stable or nearly so in a larger supercell, of 192 atoms whose images lie 13.1 Å apart, and corrected them likewise. That changed their energies by +0.14 eV at +2, +0.04 eV at +1, −0.02 eV at 0, −0.08 eV at −1 and +0.04 eV at −2. DD-RSH-CAM wasn't run in that cell, and its energies at those charges are given the same changes. Any other charge takes the change of the nearest one that was repeated.", "As the Fermi level rises through the gap, the defect's charge goes from +2 to 0, then −1, then −2. (+2/0) lies 8.05 eV above the valence-band top and 6.16 eV below the conduction-band bottom. It takes more than one electron at once (negative U), and there the charge +1 lies 0.22 eV higher. (0/−1) lies 12.18 eV above the valence-band top and 2.03 eV below the conduction-band bottom. (−1/−2) lies 12.91 eV above the valence-band top and 1.31 eV below the conduction-band bottom.", "Counting from the valence-band top, the study from r²SCAN's energies, in HSE06's gap of 9.5 eV, has (+2/+1) at 4.26 eV; (+1/0) at 4.49 eV; (0/−1) at 9.04 eV. That puts (+2/+1) 5.21 eV, (+1/0) 4.98 eV and (0/−1) 0.43 eV below HSE06's conduction-band bottom.", "At a charge of +2, it has 6 F at 1.94 Å, where Mg had 6 F at 1.99 Å. At a charge of 0, it has 6 F at 2.25 to 2.33 Å, where Mg had 6 F at 1.99 Å. At a charge of −1, with one unpaired electron and 60% of the atoms' spin on one Sn, it has 6 F at 2.29 to 2.61 Å, where Mg had 6 F at 1.99 Å. At a charge of −2, it has 4 F at 2.30 to 2.41 Å, where Mg had 6 F at 1.99 Å (of which 2 F are now 3.22 to 3.25 Å away), and 2 F atoms have moved 1.3 Å away from the defect's site.", "The defect's own relaxation in DD-RSH-CAM gained 0.13 eV at +2, 0.03 eV at +1, 0.03 eV at 0, 0.08 eV at −1 and 0.25 eV at −2.", "The following capture's numbers are only for information, and aren't settled, since one of its two states isn't counted as stable. At a charge of 0 the defect can capture a hole from the valence-band top, which frees 7.83 eV. The atoms then move, by 3.0 amu^½ Å in mass-weighted distance, and give 2.38 eV to phonons, so the emission peaks at 5.45 eV. Of that relaxation, 0.69 eV is the correction for the cell's size, mostly for the ions' polarisation beyond it. The motion and its forces are only those within the cell. By the forces that set off that motion, the phonons' mean energy is 55 meV, and so the Huang–Rhys factor is 43. That makes the band 0.85 eV wide at half its height in the cold, and 0.96 eV at 300 K. The two states' parabolas cross 3.1 eV up, which is the classical barrier to capture without light. Any error in DD-RSH-CAM's gap passes into these energies. This capture is at the level (+1/0), 7.83 eV above the valence-band top and 6.38 eV below the conduction-band bottom. That isn't among the levels above, since the state at a charge of +1 misses being stable by 0.22 eV where it comes nearest. In that state, with one unpaired electron and 48% of the atoms' spin on one Sn, it has 6 F at 2.11 Å, where Mg had 6 F at 1.99 Å.", "In our tests on seven alkali halides, DD-RSH-CAM's gap was within 0.45 eV of the measured one in five, and 0.8 and 1.3 eV too wide in the two fluorides. So this gap may be too wide, and levels may lie nearer one edge or both than is given."]}, "run_times": ["HSE06 single point, with a search for lower states, in our DFT code, 2 runs (78 atoms): 225 to 227 s each on 8 vCPUs (AMD EPYC, Intel Xeon).", "HSE06 relaxation, with a search for lower states, in our DFT code, 9 runs (78 atoms): 119 to 1,688 s each on 8 vCPUs (AMD EPYC, Intel Xeon).", "HSE06 band edges of the host in our DFT code (6 atoms): 5 s on 16 vCPUs (AMD EPYC).", "HSE06 relaxation of the host's own cell in our DFT code (6 atoms): 10 s on 8 vCPUs (AMD EPYC).", "HSE06 band edges of the host in our DFT code (6 atoms): 11 s on 8 vCPUs (AMD EPYC).", "DD-RSH-CAM single point, with a search for lower states, in our DFT code, 2 runs (78 atoms): 546 to 558 s each on 8 vCPUs (AMD EPYC, Intel Xeon).", "DD-RSH-CAM relaxation, with a search for lower states, in our DFT code, 9 runs (78 atoms): 270 to 2,756 s each on 8 vCPUs (AMD EPYC, Intel Xeon).", "DD-RSH-CAM band edges of the host in our DFT code (6 atoms): 10 s on 16 vCPUs (AMD EPYC).", "DD-RSH-CAM relaxation of the host's own cell in our DFT code (6 atoms): 80 s on 8 vCPUs (Intel Xeon).", "DD-RSH-CAM band edges of the host in our DFT code (6 atoms): 14 s on 8 vCPUs (AMD EPYC).", "HSE06 single point of a reference in our DFT code, 2 runs (2 atoms): 22 to 24 s each on 8 vCPUs (AMD EPYC).", "r²SCAN single point, with a search for lower states, in our DFT code, 5 runs (78 atoms): 30 to 76 s each on 8 vCPUs (AMD EPYC, Intel Xeon).", "r²SCAN single point of a reference in our DFT code, 2 runs (2 atoms): 4 s each on 8 vCPUs (AMD EPYC).", "G₀W₀ of the host in our DFT code (6 atoms): 6 s on 16 vCPUs (AMD EPYC).", "G₀W₀ of a doped supercell in our DFT code, 2 runs (78 atoms): 50 to 105 s each on 16 vCPUs (Intel Xeon)."]}